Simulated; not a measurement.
{"formula": "Rb3NpO4(OH)2·3H2O", "space_group": "C2/c", "property": "infrared spectrum", "method": {"name": "r²SCAN, from the harmonic vibrations at Γ and the Born charges", "program": "dft", "known_error": "In our tests of r²SCAN on 200 measured infrared and Raman lines of 41 crystals, half of the frequencies were within 1.6% and nine in ten within 7%, soft ones worst, but no intensity was compared with a measurement."}, "notes": ["By symmetry, the optical modes are 29Ag + 31Bg, seen in Raman spectra alone; and 31Au + 32Bu, seen in infrared spectra alone.", "Only a few kinds of bond are examined in naming a mode's motion, so it may also stretch others.", "The lines are at their harmonic, transverse frequencies. Stability away from Γ wasn't calculated. Intensities are areas, averaged over directions and for a mole of the formula as it's written. A relative one has the largest as 100, and is null where symmetry forbids the line. Brackets give the direction of the field that is absorbed. Only the main shares of the kinetic energy are given.", "Harmonic stretches of bonds to H lie several per cent above the real ones.", "The values leave out spin–orbit coupling.", "The remaining notes are on the crystal's structure and ground state.", "Where empty 5f levels set the gap, that in r²SCAN can be far narrower than a hybrid functional's, and we haven't tested it against measurement.", "With spin–orbit coupling a gap in r²SCAN is usually too narrow, so it needn't be nearer the real one than the gap without."], "values": {"infrared_active_lines": 63, "strongest_line_cm-1": 3105, "its_intensity_km_per_mol": 3572, "total_intensity_km_per_mol": 18649, "highest_polar_longitudinal_frequency_cm-1": 3653, "lines": [{"frequency_cm-1": 43, "symmetry": "Bg", "relative_intensity": null, "raman_active": true, "kinetic_energy": "Rb 61%, O 39%"}, {"frequency_cm-1": 43, "symmetry": "Au (∥ b)", "relative_intensity": 0, "raman_active": false, "kinetic_energy": "Np 54%, Rb 26%, O 20%"}, {"frequency_cm-1": 46, "symmetry": "Bu (⊥ b)", "relative_intensity": 0, "raman_active": false, "kinetic_energy": "Np 46%, Rb 27%, O 26%"}, {"frequency_cm-1": 49, "symmetry": "Ag", "relative_intensity": null, "raman_active": true, "kinetic_energy": "Rb 65%, O 34%"}, {"frequency_cm-1": 52, "symmetry": "Au (∥ b)", "relative_intensity": 0, "raman_active": false, "kinetic_energy": "Np 43%, Rb 38%, O 19%"}, {"frequency_cm-1": 56, "symmetry": "Bu (⊥ b)", "relative_intensity": 0, "raman_active": false, "kinetic_energy": "Rb 93%"}, {"frequency_cm-1": 58, "symmetry": "Ag", "relative_intensity": null, "raman_active": true, "kinetic_energy": "Rb 81%, O 17%"}, {"frequency_cm-1": 60, "symmetry": "Bg", "relative_intensity": null, "raman_active": true, "kinetic_energy": "Rb 82%, O 17%"}, {"frequency_cm-1": 62, "symmetry": "Au (∥ b)", "relative_intensity": 0, "raman_active": false, "kinetic_energy": "Rb 61%, Np 24%"}, {"frequency_cm-1": 63, "symmetry": "Ag", "relative_intensity": null, "raman_active": true, "kinetic_energy": "Rb 51%, O 48%"}, {"frequency_cm-1": 65, "symmetry": "Bu (⊥ b)", "relative_intensity": 0, "raman_active": false, "kinetic_energy": "Rb 73%"}, {"frequency_cm-1": 69, "symmetry": "Ag", "relative_intensity": null, "raman_active": true, "kinetic_energy": "Rb 97%"}, {"frequency_cm-1": 72, "symmetry": "Bg", "relative_intensity": null, "raman_active": true, "kinetic_energy": "O 53%, Rb 46%"}, {"frequency_cm-1": 74, "symmetry": "Bg", "relative_intensity": null, "raman_active": true, "kinetic_energy": "Rb 84%, O 16%"}, {"frequency_cm-1": 77, "symmetry": "Bu (⊥ b)", "relative_intensity": 0, "raman_active": false, "kinetic_energy": "Rb 80%"}, {"frequency_cm-1": 78, "symmetry": "Au (∥ b)", "relative_intensity": 0, "raman_active": false, "kinetic_energy": "Rb 87%"}, {"frequency_cm-1": 80, "symmetry": "Bg", "relative_intensity": null, "raman_active": true, "kinetic_energy": "Rb 93%"}, {"frequency_cm-1": 81, "symmetry": "Bu (⊥ b)", "relative_intensity": 1, "raman_active": false, "kinetic_energy": "Rb 63%, Np 28%"}, {"frequency_cm-1": 83, "symmetry": "Au (∥ b)", "relative_intensity": 2, "raman_active": false, "kinetic_energy": "Rb 64%, Np 25%"}, {"frequency_cm-1": 89, "symmetry": "Bg", "relative_intensity": null, "raman_active": true, "kinetic_energy": "Rb 82%, O 17%"}, {"frequency_cm-1": 91, "symmetry": "Bu (⊥ b)", "relative_intensity": 2, "raman_active": false, "kinetic_energy": "Rb 61%, Np 24%"}, {"frequency_cm-1": 92, "symmetry": "Au (∥ b)", "relative_intensity": 0, "raman_active": false, "kinetic_energy": "Rb 61%, Np 28%"}, {"frequency_cm-1": 105, "symmetry": "Ag", "relative_intensity": null, "raman_active": true, "kinetic_energy": "Rb 58%, O 40%"}, {"frequency_cm-1": 107, "symmetry": "Bg", "relative_intensity": null, "raman_active": true, "kinetic_energy": "O 72%, Rb 25%"}, {"frequency_cm-1": 113, "symmetry": "Bu (⊥ b)", "relative_intensity": 0, "raman_active": false, "kinetic_energy": "O 78%", "motion": "shifts H₂O groups"}, {"frequency_cm-1": 113, "symmetry": "Ag", "relative_intensity": null, "raman_active": true, "kinetic_energy": "O 73%, Rb 26%"}, {"frequency_cm-1": 117, "symmetry": "Ag", "relative_intensity": null, "raman_active": true, "kinetic_energy": "O 84%"}, {"frequency_cm-1": 124, "symmetry": "Bu (⊥ b)", "relative_intensity": 0, "raman_active": false, "kinetic_energy": "O 88%", "motion": "shifts H₂O groups"}, {"frequency_cm-1": 127, "symmetry": "Au (∥ b)", "relative_intensity": 2, "raman_active": false, "kinetic_energy": "O 82%", "motion": "shifts H₂O groups"}, {"frequency_cm-1": 128, "symmetry": "Bg", "relative_intensity": null, "raman_active": true, "kinetic_energy": "O 84%"}, {"frequency_cm-1": 135, "symmetry": "Bu (⊥ b)", "relative_intensity": 0, "raman_active": false, "kinetic_energy": "O 85%", "motion": "shifts H₂O groups"}, {"frequency_cm-1": 140, "symmetry": "Bg", "relative_intensity": null, "raman_active": true, "kinetic_energy": "O 93%", "motion": "shifts H₂O groups"}, {"frequency_cm-1": 151, "symmetry": "Au (∥ b)", "relative_intensity": 0, "raman_active": false, "kinetic_energy": "O 85%"}, {"frequency_cm-1": 162, "symmetry": "Bg", "relative_intensity": null, "raman_active": true, "kinetic_energy": "O 95%"}, {"frequency_cm-1": 165, "symmetry": "Ag", "relative_intensity": null, "raman_active": true, "kinetic_energy": "O 93%", "motion": "shifts H₂O groups"}, {"frequency_cm-1": 169, "symmetry": "Bu (⊥ b)", "relative_intensity": 2, "raman_active": false, "kinetic_energy": "O 84%"}, {"frequency_cm-1": 180, "symmetry": "Bu (⊥ b)", "relative_intensity": 0, "raman_active": false, "kinetic_energy": "O 94%"}, {"frequency_cm-1": 185, "symmetry": "Au (∥ b)", "relative_intensity": 0, "raman_active": false, "kinetic_energy": "O 92%"}, {"frequency_cm-1": 189, "symmetry": "Bg", "relative_intensity": null, "raman_active": true, "kinetic_energy": "O 92%"}, {"frequency_cm-1": 195, "symmetry": "Au (∥ b)", "relative_intensity": 0, "raman_active": false, "kinetic_energy": "O 92%"}, {"frequency_cm-1": 198, "symmetry": "Ag", "relative_intensity": null, "raman_active": true, "kinetic_energy": "O 94%"}, {"frequency_cm-1": 202, "symmetry": "Bu (⊥ b)", "relative_intensity": 0, "raman_active": false, "kinetic_energy": "O 84%", "motion": "shifts H₂O groups"}, {"frequency_cm-1": 202, "symmetry": "Bg", "relative_intensity": null, "raman_active": true, "kinetic_energy": "O 92%"}, {"frequency_cm-1": 211, "symmetry": "Ag", "relative_intensity": null, "raman_active": true, "kinetic_energy": "O 95%", "motion": "shifts H₂O groups"}, {"frequency_cm-1": 212, "symmetry": "Bg", "relative_intensity": null, "raman_active": true, "kinetic_energy": "O 92%", "motion": "shifts H₂O groups"}, {"frequency_cm-1": 217, "symmetry": "Au (∥ b)", "relative_intensity": 0, "raman_active": false, "kinetic_energy": "O 84%", "motion": "shifts H₂O groups"}, {"frequency_cm-1": 218, "symmetry": "Ag", "relative_intensity": null, "raman_active": true, "kinetic_energy": "O 91%"}, {"frequency_cm-1": 252, "symmetry": "Au (∥ b)", "relative_intensity": 1, "raman_active": false, "kinetic_energy": "O 95%"}, {"frequency_cm-1": 272, "symmetry": "Bu (⊥ b)", "relative_intensity": 3, "raman_active": false, "kinetic_energy": "O 90%"}, {"frequency_cm-1": 275, "symmetry": "Bu (⊥ b)", "relative_intensity": 0, "raman_active": false, "kinetic_energy": "O 90%"}, {"frequency_cm-1": 283, "symmetry": "Bg", "relative_intensity": null, "raman_active": true, "kinetic_energy": "O 92%"}, {"frequency_cm-1": 290, "symmetry": "Au (∥ b)", "relative_intensity": 0, "raman_active": false, "kinetic_energy": "O 90%"}, {"frequency_cm-1": 299, "symmetry": "Ag", "relative_intensity": null, "raman_active": true, "kinetic_energy": "O 91%"}, {"frequency_cm-1": 300, "symmetry": "Bg", "relative_intensity": null, "raman_active": true, "kinetic_energy": "O 91%", "motion": "shifts OH groups"}, {"frequency_cm-1": 302, "symmetry": "Au (∥ b)", "relative_intensity": 0, "raman_active": false, "kinetic_energy": "O 76%, Np 20%"}, {"frequency_cm-1": 310, "symmetry": "Bu (⊥ b)", "relative_intensity": 0, "raman_active": false, "kinetic_energy": "O 90%"}, {"frequency_cm-1": 315, "symmetry": "Au (∥ b)", "relative_intensity": 0, "raman_active": false, "kinetic_energy": "O 89%"}, {"frequency_cm-1": 324, "symmetry": "Ag", "relative_intensity": null, "raman_active": true, "kinetic_energy": "O 92%", "motion": "shifts OH groups"}, {"frequency_cm-1": 326, "symmetry": "Bu (⊥ b)", "relative_intensity": 13, "raman_active": false, "kinetic_energy": "O 91%", "motion": "shifts OH groups"}, {"frequency_cm-1": 331, "symmetry": "Bu (⊥ b)", "relative_intensity": 3, "raman_active": false, "kinetic_energy": "O 90%"}, {"frequency_cm-1": 338, "symmetry": "Au (∥ b)", "relative_intensity": 0, "raman_active": false, "kinetic_energy": "O 93%"}, {"frequency_cm-1": 344, "symmetry": "Bu (⊥ b)", "relative_intensity": 0, "raman_active": false, "kinetic_energy": "O 83%"}, {"frequency_cm-1": 348, "symmetry": "Ag", "relative_intensity": null, "raman_active": true, "kinetic_energy": "O 97%"}, {"frequency_cm-1": 350, "symmetry": "Bg", "relative_intensity": null, "raman_active": true, "kinetic_energy": "O 94%"}, {"frequency_cm-1": 358, "symmetry": "Bg", "relative_intensity": null, "raman_active": true, "kinetic_energy": "O 97%"}, {"frequency_cm-1": 379, "symmetry": "Ag", "relative_intensity": null, "raman_active": true, "kinetic_energy": "O 91%", "motion": "shifts OH groups"}, {"frequency_cm-1": 398, "symmetry": "Au (∥ b)", "relative_intensity": 2, "raman_active": false, "kinetic_energy": "O 92%", "motion": "shifts OH groups"}, {"frequency_cm-1": 508, "symmetry": "Ag", "relative_intensity": null, "raman_active": true, "kinetic_energy": "O 91%", "motion": "stretches Np–O"}, {"frequency_cm-1": 533, "symmetry": "Bg", "relative_intensity": null, "raman_active": true, "kinetic_energy": "O 90%", "motion": "stretches Np–O"}, {"frequency_cm-1": 626, "symmetry": "Bg", "relative_intensity": null, "raman_active": true, "kinetic_energy": "H 96%", "motion": "turns OH groups"}, {"frequency_cm-1": 628, "symmetry": "Au (∥ b)", "relative_intensity": 0, "raman_active": false, "kinetic_energy": "H 55%, O 39%"}, {"frequency_cm-1": 635, "symmetry": "Bu (⊥ b)", "relative_intensity": 23, "raman_active": false, "kinetic_energy": "H 57%, O 37%"}, {"frequency_cm-1": 658, "symmetry": "Bu (⊥ b)", "relative_intensity": 12, "raman_active": false, "kinetic_energy": "H 83%, O 16%", "motion": "turns H₂O groups"}, {"frequency_cm-1": 664, "symmetry": "Ag", "relative_intensity": null, "raman_active": true, "kinetic_energy": "H 89%"}, {"frequency_cm-1": 677, "symmetry": "Bu (⊥ b)", "relative_intensity": 1, "raman_active": false, "kinetic_energy": "H 76%, O 21%"}, {"frequency_cm-1": 681, "symmetry": "Bg", "relative_intensity": null, "raman_active": true, "kinetic_energy": "H 94%", "motion": "turns H₂O groups"}, {"frequency_cm-1": 702, "symmetry": "Au (∥ b)", "relative_intensity": 17, "raman_active": false, "kinetic_energy": "H 47%, O 46%", "motion": "stretches Np–O"}, {"frequency_cm-1": 716, "symmetry": "Ag", "relative_intensity": null, "raman_active": true, "kinetic_energy": "H 79%, O 21%"}, {"frequency_cm-1": 722, "symmetry": "Bg", "relative_intensity": null, "raman_active": true, "kinetic_energy": "H 89%", "motion": "turns H₂O groups"}, {"frequency_cm-1": 731, "symmetry": "Bu (⊥ b)", "relative_intensity": 16, "raman_active": false, "kinetic_energy": "O 62%, H 30%", "motion": "stretches Np–O"}, {"frequency_cm-1": 735, "symmetry": "Au (∥ b)", "relative_intensity": 5, "raman_active": false, "kinetic_energy": "O 55%, H 37%", "motion": "stretches Np–O"}, {"frequency_cm-1": 750, "symmetry": "Bg", "relative_intensity": null, "raman_active": true, "kinetic_energy": "O 98%", "motion": "stretches Np–O"}, {"frequency_cm-1": 751, "symmetry": "Ag", "relative_intensity": null, "raman_active": true, "kinetic_energy": "H 53%, O 47%"}, {"frequency_cm-1": 763, "symmetry": "Au (∥ b)", "relative_intensity": 10, "raman_active": false, "kinetic_energy": "H 76%, O 22%", "motion": "turns H₂O groups"}, {"frequency_cm-1": 764, "symmetry": "Ag", "relative_intensity": null, "raman_active": true, "kinetic_energy": "H 54%, O 46%"}, {"frequency_cm-1": 768, "symmetry": "Bu (⊥ b)", "relative_intensity": 9, "raman_active": false, "kinetic_energy": "O 49%, H 45%", "motion": "stretches Np–O"}, {"frequency_cm-1": 778, "symmetry": "Au (∥ b)", "relative_intensity": 2, "raman_active": false, "kinetic_energy": "H 73%, O 24%"}, {"frequency_cm-1": 793, "symmetry": "Bg", "relative_intensity": null, "raman_active": true, "kinetic_energy": "H 95%", "motion": "turns OH groups"}, {"frequency_cm-1": 816, "symmetry": "Ag", "relative_intensity": null, "raman_active": true, "kinetic_energy": "H 96%", "motion": "turns OH groups"}, {"frequency_cm-1": 852, "symmetry": "Bu (⊥ b)", "relative_intensity": 1, "raman_active": false, "kinetic_energy": "H 94%", "motion": "turns OH groups"}, {"frequency_cm-1": 853, "symmetry": "Au (∥ b)", "relative_intensity": 0, "raman_active": false, "kinetic_energy": "H 96%", "motion": "turns OH groups"}, {"frequency_cm-1": 923, "symmetry": "Bu (⊥ b)", "relative_intensity": 2, "raman_active": false, "kinetic_energy": "H 97%", "motion": "turns H₂O groups"}, {"frequency_cm-1": 931, "symmetry": "Au (∥ b)", "relative_intensity": 0, "raman_active": false, "kinetic_energy": "H 99%", "motion": "turns H₂O groups"}, {"frequency_cm-1": 944, "symmetry": "Bg", "relative_intensity": null, "raman_active": true, "kinetic_energy": "H 97%", "motion": "turns H₂O groups"}, {"frequency_cm-1": 946, "symmetry": "Ag", "relative_intensity": null, "raman_active": true, "kinetic_energy": "H 97%", "motion": "turns H₂O groups"}, {"frequency_cm-1": 956, "symmetry": "Bu (⊥ b)", "relative_intensity": 1, "raman_active": false, "kinetic_energy": "H 97%", "motion": "turns H₂O groups"}, {"frequency_cm-1": 980, "symmetry": "Bg", "relative_intensity": null, "raman_active": true, "kinetic_energy": "H 97%", "motion": "turns H₂O groups"}, {"frequency_cm-1": 981, "symmetry": "Au (∥ b)", "relative_intensity": 1, "raman_active": false, "kinetic_energy": "H 96%", "motion": "turns H₂O groups"}, {"frequency_cm-1": 1032, "symmetry": "Bu (⊥ b)", "relative_intensity": 9, "raman_active": false, "kinetic_energy": "H 93%", "motion": "turns H₂O groups"}, {"frequency_cm-1": 1048, "symmetry": "Ag", "relative_intensity": null, "raman_active": true, "kinetic_energy": "H 96%", "motion": "turns H₂O groups"}, {"frequency_cm-1": 1092, "symmetry": "Bg", "relative_intensity": null, "raman_active": true, "kinetic_energy": "H 95%", "motion": "turns H₂O groups"}, {"frequency_cm-1": 1608, "symmetry": "Bu (⊥ b)", "relative_intensity": 0, "raman_active": false, "kinetic_energy": "H 95%", "motion": "bends H₂O groups"}, {"frequency_cm-1": 1608, "symmetry": "Bg", "relative_intensity": null, "raman_active": true, "kinetic_energy": "H 95%", "motion": "bends H₂O groups"}, {"frequency_cm-1": 1645, "symmetry": "Au (∥ b)", "relative_intensity": 0, "raman_active": false, "kinetic_energy": "H 95%", "motion": "bends H₂O groups"}, {"frequency_cm-1": 1648, "symmetry": "Ag", "relative_intensity": null, "raman_active": true, "kinetic_energy": "H 95%", "motion": "bends H₂O groups"}, {"frequency_cm-1": 1739, "symmetry": "Au (∥ b)", "relative_intensity": 1, "raman_active": false, "kinetic_energy": "H 95%", "motion": "bends H₂O groups"}, {"frequency_cm-1": 1752, "symmetry": "Ag", "relative_intensity": null, "raman_active": true, "kinetic_energy": "H 95%", "motion": "bends H₂O groups"}, {"frequency_cm-1": 2850, "symmetry": "Bu (⊥ b)", "relative_intensity": 76, "raman_active": false, "kinetic_energy": "H 91%", "motion": "stretches O–H antisymmetrically"}, {"frequency_cm-1": 2863, "symmetry": "Bg", "relative_intensity": null, "raman_active": true, "kinetic_energy": "H 91%", "motion": "stretches O–H antisymmetrically"}, {"frequency_cm-1": 2906, "symmetry": "Ag", "relative_intensity": null, "raman_active": true, "kinetic_energy": "H 96%", "motion": "stretches O–H symmetrically"}, {"frequency_cm-1": 2941, "symmetry": "Au (∥ b)", "relative_intensity": 76, "raman_active": false, "kinetic_energy": "H 95%", "motion": "stretches O–H symmetrically"}, {"frequency_cm-1": 3105, "symmetry": "Bu (⊥ b)", "relative_intensity": 100, "raman_active": false, "kinetic_energy": "H 94%", "motion": "stretches O–H"}, {"frequency_cm-1": 3112, "symmetry": "Ag", "relative_intensity": null, "raman_active": true, "kinetic_energy": "H 94%", "motion": "stretches O–H"}, {"frequency_cm-1": 3113, "symmetry": "Au (∥ b)", "relative_intensity": 13, "raman_active": false, "kinetic_energy": "H 94%", "motion": "stretches O–H"}, {"frequency_cm-1": 3121, "symmetry": "Bg", "relative_intensity": null, "raman_active": true, "kinetic_energy": "H 94%", "motion": "stretches O–H"}, {"frequency_cm-1": 3511, "symmetry": "Au (∥ b)", "relative_intensity": 0, "raman_active": false, "kinetic_energy": "H 94%", "motion": "stretches O–H"}, {"frequency_cm-1": 3514, "symmetry": "Bu (⊥ b)", "relative_intensity": 70, "raman_active": false, "kinetic_energy": "H 94%", "motion": "stretches O–H"}, {"frequency_cm-1": 3515, "symmetry": "Ag", "relative_intensity": null, "raman_active": true, "kinetic_energy": "H 94%", "motion": "stretches O–H"}, {"frequency_cm-1": 3526, "symmetry": "Bg", "relative_intensity": null, "raman_active": true, "kinetic_energy": "H 94%", "motion": "stretches O–H"}, {"frequency_cm-1": 3619, "symmetry": "Bu (⊥ b)", "relative_intensity": 22, "raman_active": false, "kinetic_energy": "H 94%", "motion": "stretches O–H"}, {"frequency_cm-1": 3623, "symmetry": "Bg", "relative_intensity": null, "raman_active": true, "kinetic_energy": "H 94%", "motion": "stretches O–H"}, {"frequency_cm-1": 3644, "symmetry": "Ag", "relative_intensity": null, "raman_active": true, "kinetic_energy": "H 94%", "motion": "stretches O–H"}, {"frequency_cm-1": 3649, "symmetry": "Au (∥ b)", "relative_intensity": 11, "raman_active": false, "kinetic_energy": "H 94%", "motion": "stretches O–H"}]}, "structure": {"cell": {"a": 12.204, "b": 11.001, "c": 7.824, "beta": 92.11}, "sites": [["Rb", "4e", 0, 0.0612, 0.25], ["Rb", "8f", 0.2, 0.4081, 0.4575], ["Np", "4c", 0.25, 0.25, 0], ["O", "4e", 0, 0.5126, 0.25], ["O", "8f", 0.0744, 0.3458, 0.9959], ["O", "8f", 0.0766, 0.1764, 0.5715], ["O", "8f", 0.1872, 0.117, 0.876], ["O", "8f", 0.2211, 0.1745, 0.2079], ["H", "8f", 0.0179, 0.2388, 0.5568], ["H", "8f", 0.0299, 0.4313, 0.842], ["H", "8f", 0.0561, 0.3896, 0.0987], ["H", "8f", 0.1028, 0.1764, 0.6909]], "relaxed_in": "r²SCAN", "starting_structure": "a calculated one from the Materials Project"}, "ground_state": {"method": "r²SCAN", "program": "dft", "energy_above_hull_meV_per_atom": 0, "magnetic_order": "none"}, "notes_on_the_results": {"notes": ["The Born charges, as means over directions and each element's atoms, are 1.30 for Rb, 4.32 for Np, −1.43 for O and 0.58 for H. A line's dipole needn't follow from the mean Born charges, since their principal values run from 3.25 to 5.07 for Np, from −2.90 to −0.73 for O and from 0.19 to 1.64 for H."]}, "run_times": {"this_property": ["r²SCAN DFPT Γ-point phonons, permittivity and Born charges with their ground state (42 atoms, 30 k-points, 60-point k-mesh for the field's response in a reduced basis): 50 min on 16 vCPUs (Intel Xeon)."]}}